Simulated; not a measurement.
{"material": "Y3Cu4Si4", "space_group": "Immm (71)", "method": "Plane-wave PAW DFT in our DFT code, on a perfect, fully ordered crystal, which may really be disordered, or stable only at another pressure or temperature. The main method, r²SCAN, relaxed it at 0 K within its space group, and searched its primitive cell for a lower electronic or magnetic state. Its Fermi surface is in r²SCAN, PBEsol, LAK (the meta-GGA of Lebeda, Aschebrock and Kümmel), HSE06 and r²SCAN with spin–orbit coupling, all from that structure and any moments, with no further search. Spin–orbit coupling is left out unless it's named. The interpolated bands were cut into sheets at a row of energies, for a thermal mean at 295 K, and Chambers's formula was summed over the electrons' semiclassical orbits on them, without magnetic breakdown. Except in any section on phonons, the scattering isn't calculated. Every state is assumed to have either the same mean free path λ or the same relaxation time, whose size then cancels from the weak-field Hall coefficient.", "definitions": "The Hall tensor R is that of E = (R B) × J, and is negative for electrons. Its mean is a third of its trace. The Hall density is 1/|eR|, from that mean, and counts the carriers only for a single round pocket. ρλ is the resistivity times an equal path, and its mean is that of the mean conductivity. The Hall mobility is the size of the mean R over the mean resistivity, so in an anisotropic metal it mixes directions. It's left out where the anisotropy is extreme, or puts it above the mobility for every choice of axes. The ballistic conductance is per area of the named plane. x lies along a, y in the plane of a and b, and z at right angles to both.", "tests": "Our tests, as shares of a Hall tensor's largest component (or of 0.5e-10 m³/C, if that is more), for assumed scattering: in the main method, finer meshes and sheets moved about 4,000 metals' tensors at 0 K by a median 0.3%, about one in 100 by over 10%, and the worst by 56%. Our own sum over the triangles stands in for the orbits where the usual sheets failed, where ρλ differs over tenfold between directions, or where the tensors at 0 and 295 K lie very far apart. In PBEsol, VASP with BoltzTraP2 repeated 131 cells of up to 8 atoms within a median 2.5% for equal paths and 5% for equal times, though a tenth were over about 20% off, and the worst 73%. The finer settings moved the mean transverse magnetoresistance at 100 T nm by a median 0.3% of itself and up to 20%, where it's over 0.001%. HSE06's k-mesh is twice as coarse as the others', and neither it nor the phonons' meshes were tested.", "lab_check": "Our Hall coefficients missed their lab check, which was fixed beforehand for equal paths. In 15 nonmagnetic compounds at room temperature, two of them silicides and none an aluminide, the main method's differed from the measured ones by a median 59%, with one sign wrong, and 5 of 14 elements' signs were wrong too. For equal times the compounds' differed by 57%, with no sign wrong. With the phonons' own scattering they differed by 39%, with no sign wrong, in the 14 that gave a value. Most of the measurements are of films or were read off figures, and three doubtful ones were left out. Other studies of three of our worst misses, which we looked for only afterwards, differ from those used by up to tenfold and lie nearer to ours, so these figures may overstate our errors up to twofold.", "series": ["Crystals in Immm with 4 Cu, 2+2 Si and 1+2 X in the primitive cell: Hall coefficients", "Crystals in Immm with 4 Cu, 1+2 Y and 2+2 X in the primitive cell: Hall coefficients"], "doubts": ["Some of these results are doubtful; see the notes after them."], "with_the_phonons'_scattering": "Its phonons weren't calculated, so its stability is unchecked too.", "Hall_coefficient_at_295_K_for_assumed_scattering_1e-10_m3_C": {"r²SCAN": {"equal_mean_free_paths": {"field along a": 4.46, "field along b": 7.3, "field along c": 12.5, "mean": 8.07}, "equal_relaxation_times": {"field along a": 3.92, "field along b": 0.683, "field along c": 9.58, "mean": 4.73}}, "PBEsol": {"equal_mean_free_paths": {"field along a": 7.2, "field along b": 4.35, "field along c": 12.0, "mean": 7.84}, "equal_relaxation_times": {"field along a": 5.88, "field along b": -0.496, "field along c": 9.33, "mean": 4.9}}, "LAK": {"equal_mean_free_paths": {"field along a": 3.89, "field along b": 7.52, "field along c": 12.3, "mean": 7.91}, "equal_relaxation_times": {"field along a": 3.95, "field along b": 1.17, "field along c": 9.64, "mean": 4.92}}, "HSE06": {"equal_mean_free_paths": {"field along a": 2.17, "field along b": 7.59, "field along c": 11.7, "mean": 7.16}, "equal_relaxation_times": {"field along a": 4.46, "field along b": 1.62, "field along c": 9.5, "mean": 5.19}}, "r²SCAN with spin–orbit coupling": {"equal_mean_free_paths": {"field along a": 4.43, "field along b": 7.28, "field along c": 12.4, "mean": 8.05}, "equal_relaxation_times": {"field along a": 4.04, "field along b": 0.686, "field along c": 9.59, "mean": 4.77}}}, "its_mean_for_equal_paths": {"sign": "All 5 methods with a value have it positive, though they share that assumption.", "range_across_methods_1e-10_m3_C": 0.91, "as_percent_of_their_mean_size": 12.0}, "from_that_mean": {"r²SCAN": {"sign": "as of holes", "Hall_density_1e22_per_cm3": 0.774, "Hall_density_per_atom": 0.129, "Hall_mobility_for_each_nm_of_path_cm2_V_s": 2.68}, "PBEsol": {"sign": "as of holes", "Hall_density_1e22_per_cm3": 0.796, "Hall_density_per_atom": 0.133, "Hall_mobility_for_each_nm_of_path_cm2_V_s": 2.7}, "LAK": {"sign": "as of holes", "Hall_density_1e22_per_cm3": 0.789, "Hall_density_per_atom": 0.132, "Hall_mobility_for_each_nm_of_path_cm2_V_s": 2.61}, "HSE06": {"sign": "as of holes", "Hall_density_1e22_per_cm3": 0.872, "Hall_density_per_atom": 0.146, "Hall_mobility_for_each_nm_of_path_cm2_V_s": 2.34}, "r²SCAN with spin–orbit coupling": {"sign": "as of holes", "Hall_density_1e22_per_cm3": 0.775, "Hall_density_per_atom": 0.13, "Hall_mobility_for_each_nm_of_path_cm2_V_s": 2.67}}, "by_band_in_r²SCAN_for_equal_paths": {"about": "The bands near the Fermi level, upwards in energy, but for those with next to no part. Two that a screw axis sticks together on a face of the zone count as one.", "bands": [{"percent_of_the_conductivity": 0.0, "part_of_the_mean_Hall_coefficient_1e-10_m3_C": 0.02}, {"percent_of_the_conductivity": 43.5, "part_of_the_mean_Hall_coefficient_1e-10_m3_C": 5.47}, {"percent_of_the_conductivity": 56.4, "part_of_the_mean_Hall_coefficient_1e-10_m3_C": 2.58}]}, "magnetoresistance": {"about": "The rise of the resistivity in a field, in % and to no finer than 0.001, for equal paths. It depends only on the field times the path. A mean is over fields and currents along x, y and z. These values have no lab check.", "transverse_mean": {"r²SCAN": {"100 T nm": 1.3, "1000 T nm": 36.0}, "PBEsol": {"100 T nm": 1.4, "1000 T nm": 37.0}, "LAK": {"100 T nm": 1.3, "1000 T nm": 36.0}, "HSE06": {"100 T nm": 1.3, "1000 T nm": 35.0}, "r²SCAN with spin–orbit coupling": {"100 T nm": 1.3, "1000 T nm": 36.0}}, "longitudinal_mean": {"r²SCAN": {"100 T nm": 0.49, "1000 T nm": 9.6}, "PBEsol": {"100 T nm": 0.49, "1000 T nm": 8.8}, "LAK": {"100 T nm": 0.48, "1000 T nm": 9.7}, "HSE06": {"100 T nm": 0.48, "1000 T nm": 10.0}, "r²SCAN with spin–orbit coupling": {"100 T nm": 0.47, "1000 T nm": 9.6}}, "in_r²SCAN_at_100_T_nm": {"field along x": {"current along x": 0.23, "current along y": 1.4, "current along z": 1.9}, "field along y": {"current along x": 0.63, "current along y": 0.47, "current along z": 1.9}, "field along z": {"current along x": 0.88, "current along y": 1.3, "current along z": 0.77}}}, "Fermi_surface": {"r²SCAN": {"rho_lambda_1e-16_ohm_m2": {"along a": 21.6, "along b": 30.1, "along c": 49.9, "mean": 30.1}, "mean_speed_1e5_m_s": 6.07, "ballistic_conductance_1e15_S_m2": {"(001)": 0.18, "(100)": 0.298, "(010)": 0.228, "(110)": 0.299, "(101)": 0.292, "(011)": 0.231, "(111)": 0.292}}, "PBEsol": {"rho_lambda_1e-16_ohm_m2": {"along a": 21.0, "along b": 28.9, "along c": 47.8, "mean": 29.1}, "mean_speed_1e5_m_s": 5.66, "ballistic_conductance_1e15_S_m2": {"(001)": 0.187, "(100)": 0.307, "(010)": 0.236, "(110)": 0.309, "(101)": 0.301, "(011)": 0.239, "(111)": 0.302}}, "LAK": {"rho_lambda_1e-16_ohm_m2": {"along a": 21.7, "along b": 30.4, "along c": 50.1, "mean": 30.3}, "mean_speed_1e5_m_s": 6.13, "ballistic_conductance_1e15_S_m2": {"(001)": 0.179, "(100)": 0.296, "(010)": 0.227, "(110)": 0.297, "(101)": 0.29, "(011)": 0.229, "(111)": 0.291}}, "HSE06": {"rho_lambda_1e-16_ohm_m2": {"along a": 21.4, "along b": 31.8, "along c": 50.0, "mean": 30.6}, "mean_speed_1e5_m_s": 7.28, "ballistic_conductance_1e15_S_m2": {"(001)": 0.179, "(100)": 0.297, "(010)": 0.22, "(110)": 0.294, "(101)": 0.292, "(011)": 0.223, "(111)": 0.288}}, "r²SCAN with spin–orbit coupling": {"rho_lambda_1e-16_ohm_m2": {"along a": 21.6, "along b": 30.1, "along c": 49.9, "mean": 30.1}, "mean_speed_1e5_m_s": 6.05, "ballistic_conductance_1e15_S_m2": {"(001)": 0.18, "(100)": 0.298, "(010)": 0.228, "(110)": 0.299, "(101)": 0.292, "(011)": 0.23, "(111)": 0.292}}}, "at_0_K": {"Hall_coefficient_1e-10_m3_C": {"r²SCAN": {"equal_mean_free_paths": {"field along a": 3.22, "field along b": 8.91, "field along c": 12.3, "mean": 8.16}, "equal_relaxation_times": {"field along a": 3.83, "field along b": 0.928, "field along c": 9.63, "mean": 4.8}}}, "largest_change_of_a_component_with_finer_meshes_and_sheets_in_r²SCAN": {"equal_mean_free_paths": {"1e-10_m3_C": 0.016, "percent_of_the_largest_component": 0.1}, "equal_relaxation_times": {"1e-10_m3_C": 0.007, "percent_of_the_largest_component": 0.1}}}, "copper_calculated_likewise": {"Hall_coefficient_at_295_K_1e-10_m3_C": {"with_the_phonons'_scattering": {"r²SCAN": -0.399, "PBEsol": -0.389, "RPBE": -0.477}, "equal_mean_free_paths": {"r²SCAN": -0.357, "PBEsol": -0.358, "LAK": -0.35, "HSE06": -0.375}, "equal_relaxation_times": {"r²SCAN": -0.452, "PBEsol": -0.453, "LAK": -0.444, "HSE06": -0.472}}, "transverse_magnetoresistance_at_100_T_nm_percent": {"r²SCAN": 0.027, "PBEsol": 0.027, "LAK": 0.027, "HSE06": 0.028}}, "structure_in_r²SCAN": {"conventional_cell": {"lengths_A": [4.1281, 6.526, 13.6619], "angles_deg": [90.0, 90.0, 90.0]}, "primitive_vectors_A": [[-2.064, 3.263, 6.8309], [2.064, -3.263, 6.8309], [2.064, 3.263, -6.8309]], "fractional_sites": [["Y", 0.0, 0.0, 0.0], ["Y", 0.3695, 0.8695, 0.5], ["Y", 0.6305, 0.1305, 0.5], ["Cu", 0.6423, 0.3316, 0.3108], ["Cu", 0.0208, 0.3316, 0.6892], ["Cu", 0.9792, 0.6684, 0.3108], ["Cu", 0.3577, 0.6684, 0.6892], ["Si", 0.6841, 0.5, 0.1841], ["Si", 0.3159, 0.5, 0.8159], ["Si", 0.2161, 0.2161, 0.0], ["Si", 0.7839, 0.7839, 0.0]]}, "notes_on_the_results": {"doubts": ["In r²SCAN its ρλ differs 2.3-fold between directions, so a polycrystal's Hall coefficient can lie far from this mean."]}, "run_times": ["relaxation of the crystal in our DFT code, with no result as it ran out of memory: 539 s on 32 vCPUs (AMD EPYC).", "r²SCAN relaxation of the crystal, with a search for lower electronic states, in our DFT code (11 atoms): 1,176 s on 60 vCPUs (Intel Xeon).", "r²SCAN Fermi sheets at 295 K, with their orbits in a magnetic field, in our DFT code (11 atoms): 236 s on 16 vCPUs (Intel Xeon).", "r²SCAN Fermi sheets at 0 K, with their orbits in a magnetic field, in our DFT code, 2 runs (11 atoms): 99 to 121 s each on 16 vCPUs (AMD EPYC, Intel Xeon).", "PBEsol Fermi sheets at 295 K, with their orbits in a magnetic field, in our DFT code (11 atoms): 196 s on 16 vCPUs (AMD EPYC).", "LAK Fermi sheets at 295 K, with their orbits in a magnetic field, in our DFT code (11 atoms): 135 s on 16 vCPUs (AMD EPYC).", "HSE06 Fermi sheets at 295 K, with their orbits in a magnetic field, in our DFT code (11 atoms): 272 s on 16 vCPUs (AMD EPYC).", "r²SCAN with spin–orbit coupling Fermi sheets at 295 K, with their orbits in a magnetic field, in our DFT code (11 atoms): 268 s on 16 vCPUs (AMD EPYC)."]}